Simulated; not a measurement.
{"formula": "SrLaAuSi3", "space_group": "Fmmm", "property": "Mössbauer parameters", "of": {"nucleus": "197Au"}, "method": {"name": "r²SCAN", "program": "dft", "known_error": "Those of linear gold(I) were 11 to 38% too small, and those of square-planar gold(III) up to 1.9 mm/s off, most of all where the measured one is near zero."}, "notes": ["Spin–orbit coupling is left out, which can move the gradients at and beside Au. In our tests it moved some heavy elements' by next to nothing, and Bi's in Bi₂Se₃ by over half.", "The line was fitted to shifts from −1.47 to +2.45 mm/s, so one outside that range may be further off."], "values": {"sites": {"Au": {"isomer_shift_mm_per_s": null, "quadrupole_splitting_mm_per_s": 3.52, "Vzz_1e21_V_per_m2": 33.2, "asymmetry": 0.04, "Vzz_axis": "along b"}}}, "structure": {"cell": {"a": 8.333, "b": 9.093, "c": 14.487}, "sites": [["Sr", "8f", 0.25, 0.25, 0.25], ["La", "8h", 0, 0.2428, 0], ["Au", "8i", 0, 0, 0.3325], ["Si", "8i", 0, 0, 0.1622], ["Si", "16n", 0.2466, 0, 0.0809]], "relaxed_in": "r²SCAN", "starting_structure": "a calculated one from the Open Quantum Materials Database"}, "ground_state": {"method": "r²SCAN", "program": "dft", "energy_above_hull_meV_per_atom": 0, "magnetic_order": "none"}, "notes_on_the_results": {"notes": ["The parameters are for atoms at rest. Velocities are for the γ ray of 77.3 keV. The splitting has the sign of eQVzz, for the ground level's tabulated quadrupole moment Q of +547 mb (Stone, IAEA, INDC(NDS)-0833, 2021).", "At Au the isomer shift comes out as +4.19 mm/s.", "By Löwdin's projections in the DFT code, Au's d orbitals hold 9.56 electrons, and dxy + dx²−y² − (dxz + dyz)/2 − dz² is −0.07, with z along the axis of Vzz. These counts move charge from anions to cations, so they compare only between sites with like neighbours, and to about 0.03 electron. A positive imbalance makes Vzz more positive, but uneven p orbitals, which aren't counted, often outweigh it.", "The isomer shift is against a source in Pt, from the density at the nucleus by a straight line that is fitted to the measured shifts of 12 sites. It misses those by nearly a fifth of their range, so the shift isn't given as a value."]}, "run_times": {"this_property": ["r²SCAN single point with electric field gradients (12 atoms, 720 k-points): 95 s on 4 vCPUs (Intel Xeon).", "r²SCAN single point with electric field gradients on a coarser k-mesh as a check (12 atoms, 360 k-points): 59 s on 4 vCPUs (Intel Xeon).", "r²SCAN single point (12 atoms, 360 k-points): 10 s on 16 vCPUs (AMD EPYC).", "Together these used 13 vCPU-minutes."]}}